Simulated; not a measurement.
{"formula": "TlSe", "space_group": "I4/mcm", "property": "relaxed structure and ground state", "method": {"name": "LAK", "program": "VASP 6.6.1", "in_general": "The crystal is relaxed with density functional theory in VASP, a plane-wave PAW code, using LAK, a meta-GGA functional, with spin. DFT starts from a learned potential's guess (PET-MAD or PET-OMat) where that lies near the starting structure, and from the starting structure too where the guess goes far. A few collinear magnetic orders are tried wherever a moment survives, and the relaxation keeps the starting symmetry unless such an order lowers it. All this is at 0 K, for perfectly ordered crystals, without zero-point energy, spin–orbit coupling, a Hubbard U or long-range dispersion forces. VASP gives the energies, forces and stresses, and our own optimiser moves the atoms and the cell, with the stress corrected for the finite cutoff.", "caveats": ["Spin–orbit coupling, which is left out, may narrow or close this gap. In our tests on 202 insulators with thallium, pooled over methods from PBE and r²SCAN to hybrids and G₀W₀, it took 0.15 eV off the gap in the median, and up to 1.0."]}, "structure": {"cell": {"a": 8.402, "c": 7.261}, "sites": [["Tl", "4a", 0, 0, 0.25], ["Tl", "4b", 0, 0.5, 0.25], ["Se", "8h", 0.1726, 0.6726, 0]], "relaxed_in": "LAK", "starting_structure": "a measured one from the Crystallography Open Database", "before_relaxation": {"space_group": "I4/mcm", "cell": {"a": 8.02, "c": 6.971}, "sites": [["Tl", "4a", 0, 0, 0.25], ["Tl", "4b", 0, 0.5, 0.25], ["Se", "8h", 0.1784, 0.6784, 0]]}}, "values": {"volume_Å3_per_atom": 32.04, "density_g_per_cm3": 7.34, "formation_energy_eV_per_atom": -0.343, "band_gap_eV": 0.85, "least_direct_gap_eV": 1.33, "magnetic_order": "none"}, "measured": ["Measured at an unlisted temperature: a = 8.020 Å and c = 6.971 Å (Bradtmöller et al., Zeitschrift für anorganische und allgemeine Chemie 620, 1073, 1994; COD 1523293). The relaxed volume is 14.3% larger. In the measured cell, the relaxed fractional coordinates put every atom within 0.07 Å of its measured place."], "notes_on_the_results": {"notes": ["Relaxed TlSe: space group I4/mcm, 8 atoms in the primitive cell, 32.04 Å³ per atom, 7.34 g/cm³", "Neighbours: Tl1 has 8 Se at 3.60 Å and 2 Tl at 3.63 Å [TlSe₈ square antiprism]. Tl2 has 4 Se at 2.74 Å [TlSe₄ tetrahedron, angles 97 to 116°]. Se has 6 Tl (2 at 2.74 and 4 at 3.60 Å, the nearest two 83° apart).", "Formation energy: −0.343 eV per atom, from hcp Tl (space group P6_3/mmc) and trigonal Se (space group P3_121).", "Magnetism: no moments survive from a start with parallel spins.", "Band gap (LAK): 0.85 eV, indirect, from the zone-boundary point k = (1, 0, 0) to a point near k = (0.5, 0.5, 0.26). The least direct gap is 1.33 eV, at a point near k = (0.5, 0.5, 0.23). Spin–orbit coupling, which is left out, may narrow or close this gap. In our tests on 202 insulators with thallium, pooled over methods from PBE and r²SCAN to hybrids and G₀W₀, it took 0.15 eV off the gap in the median, and up to 1.0. Here k is in the reciprocal axes of the conventional cell."]}, "run_times": {"this_calculation": ["VASP, LAK single point (8 atoms, 3×3×3 k-mesh, spin-polarised, light settings): 94 s on 4 vCPUs (Intel Xeon).", "The learned potential PET-OMat, finite-difference Hessian to precondition DFT's relaxation, 2 runs (8 atoms): 11 s each on 4 vCPUs (AMD EPYC).", "VASP, LAK relaxation, 2 runs (8 atoms): 3.6 min (3×3×3 k-mesh, 4 steps) and 5.0 min (72 k-points, 3 steps) on 4 vCPUs (Intel Xeon).", "VASP, LAK single point with band energies (8 atoms, 72 k-points, bands at 69 k-points): 6.8 min on 4 vCPUs (Intel Xeon).", "Together these used 69 vCPU-minutes."]}}